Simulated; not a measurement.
{"material": "Ag(111) on HfSi(111) (FeB structure)", "family": "metal films on silicides and a germanide", "design": {"metal": "Ag(111)", "substrate": "HfSi(111)"}, "interface": "Ag(111) on HfSi(111) (FeB structure)", "metal_structure": "fcc", "model": "A clean film on a clean face, at 0 K. It is strained to a common cell with at least six of its atoms to a layer, and never to a smaller one or a multiple of that, even where the two lattices match, so it usually meets the face at many different sites. The work of adhesion is the work to part them, or twice the metal's surface energy if that is less. The contact angle follows from it by the Young–Dupré equation.", "method": "r²SCAN+rVV10 with PAW at 450 eV, in the DFT code. The learned potential PET-MAD searched for the face's reconstruction and the film's placing, and DFT relaxed the lowest that it found, with the ceramic's lower half held and the film's outer layers rigid. There is no dipole correction. Each material's crystal and surface energy, and an insulator's band edges, were calculated once beforehand, and aren't among this design's timed runs.", "check_against_measurements": {"summary": "No measurement of wetting was found for these crystals, so the values are unchecked. On insulating oxides and halides, the same method's changes were 0.73 J/m² off, against 0.84 for predicting none.", "properties": {}}, "work_of_adhesion_J_per_m2": 2.25, "work_to_part_J_per_m2": 2.25, "work_to_part_before_sides_relax_J_per_m2": 2.49, "work_to_part_by_PET_MAD_J_per_m2": 1.88, "contact_angle_degrees": 36, "metal_surface_energy_J_per_m2": 1.24, "ceramic_surface_energy_mean_of_both_faces_J_per_m2": 2.16, "first_layer_above_highest_ceramic_atom_angstrom": 1.52, "first_layer_to_nearest_ceramic_atom": {"Ag–Si": {"least_angstrom": 2.42, "mean_angstrom": 2.64}, "Ag–Hf": {"least_angstrom": 2.82, "mean_angstrom": 3.03}}, "in_the_top_angstrom_of_a_cell_of_the_bare_face": "2 Si and 1 Hf", "area_angstrom2": 96.5, "film_principal_strains": [0.0516, -0.0188], "angle_as_laid_between_film_shortest_in_plane_bond_and_face_shortest_repeat_degrees": 23.7, "k_mesh": [4, 2, 1], "crystals": ["HfSi is indexed in Pnma, with a = 6.851 Å, b = 3.763 Å, c = 5.215 Å, as DFT relaxed it. It started from the Crystallography Open Database's entry 1538648, which PET-MAD relaxed first."], "structure_relaxed_by_PET_MAD": {"cell_angstrom": [[-7.817, 0.0, 0.0], [3.624, -12.342, 0.0], [0.0, 0.0, 27.491]], "elements": ["Si", "Si", "Hf", "Hf", "Si", "Si", "Hf", "Hf", "Hf", "Hf", "Si", "Si", "Hf", "Hf", "Si", "Si", "Si", "Si", "Hf", "Hf", "Si", "Si", "Hf", "Hf", "Hf", "Hf", "Si", "Si", "Hf", "Hf", "Si", "Si", "Si", "Si", "Hf", "Hf", "Si", "Si", "Hf", "Hf", "Hf", "Hf", "Si", "Si", "Hf", "Hf", "Si", "Si", "Ag", "Ag", "Ag", "Ag", "Ag", "Ag", "Ag", "Ag", "Ag", "Ag", "Ag", "Ag", "Ag", "Ag", "Ag", "Ag", "Ag", "Ag", "Ag", "Ag", "Ag", "Ag", "Ag", "Ag", "Ag", "Ag", "Ag", "Ag", "Ag", "Ag", "Ag", "Ag", "Ag", "Ag", "Ag", "Ag", "Ag", "Ag", "Ag", "Ag", "Ag", "Ag", "Ag", "Ag", "Ag", "Ag", "Ag", "Ag", "Ag", "Ag", "Ag", "Ag"], "positions_angstrom": [[-1.683, -0.464, 5.5], [0.129, -6.635, 5.5], [-0.588, -12.305, 6.208], [-2.4, -6.134, 6.208], [-4.571, -4.64, 6.098], [-2.759, -10.811, 6.098], [-2.455, -2.816, 6.578], [-0.644, -8.987, 6.578], [0.598, -4.265, 6.808], [2.41, -10.435, 6.808], [-5.105, -2.407, 6.83], [-3.293, -8.578, 6.83], [-7.303, -0.835, 7.178], [-5.491, -7.006, 7.178], [-2.038, -0.524, 7.841], [-0.227, -6.695, 7.841], [-1.606, -4.717, 8.232], [0.206, -10.888, 8.232], [-4.214, -4.425, 8.848], [-2.402, -10.596, 8.848], [-6.431, -2.893, 8.978], [-4.62, -9.064, 8.978], [-4.224, -1.077, 9.264], [-2.412, -7.248, 9.264], [-1.192, -2.421, 9.571], [0.611, -8.593, 9.564], [-6.816, -0.655, 9.845], [-5.016, -6.83, 9.841], [0.607, -5.266, 9.992], [2.432, -11.436, 9.996], [-2.013, -4.957, 10.569], [-0.188, -11.126, 10.569], [-3.401, -3.007, 10.958], [-1.588, -9.17, 10.978], [-5.957, -2.672, 11.672], [-4.156, -8.839, 11.688], [-0.324, -1.119, 11.898], [1.442, -7.277, 11.898], [-4.207, -5.48, 12.023], [-2.341, -11.673, 12.052], [-2.953, -0.691, 12.243], [-1.224, -6.843, 12.307], [0.988, -5.037, 12.721], [2.829, -11.213, 12.738], [-1.202, -3.561, 12.618], [0.629, -9.723, 12.614], [-3.771, -3.07, 13.27], [-1.935, -9.304, 13.301], [-5.75, -9.336, 15.036], [-11.114, -7.958, 14.793], [-8.203, -7.787, 14.982], [-6.177, -12.135, 14.946], [-3.456, -11.1, 14.884], [-8.522, -10.635, 15.066], [-3.897, -14.001, 14.596], [-9.011, -13.304, 14.558], [-4.455, -17.237, 15.051], [-1.9, -16.064, 14.92], [-6.471, -14.889, 15.177], [-2.039, -18.876, 14.717], [-7.16, -17.595, 14.705], [-7.464, -9.066, 17.342], [-4.734, -8.0, 17.285], [-9.852, -7.016, 17.216], [-7.807, -11.94, 17.342], [-5.069, -10.882, 17.32], [-10.219, -9.87, 17.264], [-5.422, -13.682, 17.347], [-2.714, -12.773, 17.106], [-5.935, -16.572, 17.345], [-3.243, -15.625, 17.283], [-8.332, -14.707, 17.263], [-3.48, -18.553, 17.304], [-0.823, -17.529, 17.206], [-9.125, -8.614, 19.638], [-6.398, -7.665, 19.638], [-3.67, -6.716, 19.638], [-9.492, -11.462, 19.638], [-6.764, -10.513, 19.638], [-4.036, -9.564, 19.638], [-7.13, -13.361, 19.638], [-4.402, -12.412, 19.638], [-7.497, -16.209, 19.638], [-4.769, -15.26, 19.638], [-2.041, -14.31, 19.638], [-5.135, -18.108, 19.638], [-2.408, -17.158, 19.638], [-5.732, -9.247, 21.991], [-10.822, -8.298, 21.991], [-8.094, -7.348, 21.991], [-6.099, -12.095, 21.991], [-3.371, -11.146, 21.991], [-8.46, -10.196, 21.991], [-3.738, -13.994, 21.991], [-8.827, -13.044, 21.991], [-4.104, -16.842, 21.991], [-1.376, -15.893, 21.991], [-6.465, -14.943, 21.991], [-1.743, -18.741, 21.991], [-6.832, -17.791, 21.991]]}, "structure_relaxed_by_DFT": {"cell_angstrom": [[-7.817, 0.0, 0.0], [3.624, -12.342, 0.0], [0.0, 0.0, 27.491]], "elements": ["Si", "Si", "Hf", "Hf", "Si", "Si", "Hf", "Hf", "Hf", "Hf", "Si", "Si", "Hf", "Hf", "Si", "Si", "Si", "Si", "Hf", "Hf", "Si", "Si", "Hf", "Hf", "Hf", "Hf", "Si", "Si", "Hf", "Hf", "Si", "Si", "Si", "Si", "Hf", "Hf", "Si", "Si", "Hf", "Hf", "Hf", "Hf", "Si", "Si", "Hf", "Hf", "Si", "Si", "Ag", "Ag", "Ag", "Ag", "Ag", "Ag", "Ag", "Ag", "Ag", "Ag", "Ag", "Ag", "Ag", "Ag", "Ag", "Ag", "Ag", "Ag", "Ag", "Ag", "Ag", "Ag", "Ag", "Ag", "Ag", "Ag", "Ag", "Ag", "Ag", "Ag", "Ag", "Ag", "Ag", "Ag", "Ag", "Ag", "Ag", "Ag", "Ag", "Ag", "Ag", "Ag", "Ag", "Ag", "Ag", "Ag", "Ag", "Ag", "Ag", "Ag", "Ag", "Ag"], "positions_angstrom": [[-1.683, -0.464, 5.5], [0.129, -6.635, 5.5], [-0.588, -12.305, 6.208], [-2.4, -6.134, 6.208], [-4.571, -4.64, 6.098], [-2.759, -10.811, 6.098], [-2.455, -2.816, 6.578], [-0.644, -8.987, 6.578], [0.598, -4.265, 6.808], [2.41, -10.435, 6.808], [-5.105, -2.407, 6.83], [-3.293, -8.578, 6.83], [-7.303, -0.835, 7.178], [-5.491, -7.006, 7.178], [-2.038, -0.524, 7.841], [-0.227, -6.695, 7.841], [-1.606, -4.717, 8.232], [0.206, -10.888, 8.232], [-4.214, -4.425, 8.848], [-2.402, -10.596, 8.848], [-6.431, -2.893, 8.978], [-4.62, -9.064, 8.978], [-4.224, -1.077, 9.264], [-2.412, -7.248, 9.264], [-1.184, -2.427, 9.566], [0.615, -8.6, 9.561], [-6.817, -0.642, 9.84], [-5.02, -6.82, 9.84], [0.607, -5.267, 9.977], [2.426, -11.44, 9.98], [-2.01, -4.968, 10.577], [-0.191, -11.134, 10.578], [-3.406, -3.008, 10.958], [-1.596, -9.167, 10.99], [-5.969, -2.653, 11.649], [-4.17, -8.834, 11.684], [-0.333, -1.116, 11.892], [1.43, -7.269, 11.9], [-4.21, -5.487, 12.025], [-2.344, -11.686, 12.061], [-2.957, -0.703, 12.241], [-1.234, -6.841, 12.329], [0.99, -5.029, 12.717], [2.829, -11.224, 12.741], [-1.204, -3.552, 12.615], [0.632, -9.714, 12.607], [-3.795, -3.082, 13.26], [-1.942, -9.316, 13.309], [-5.736, -9.373, 15.001], [-11.144, -7.931, 14.722], [-8.238, -7.868, 14.967], [-6.161, -12.155, 14.908], [-3.459, -11.113, 14.855], [-8.526, -10.73, 14.988], [-3.901, -14.019, 14.587], [-9.032, -13.37, 14.53], [-4.505, -17.338, 14.976], [-1.971, -16.148, 14.818], [-6.482, -14.889, 15.123], [-2.086, -18.945, 14.647], [-7.2, -17.59, 14.683], [-7.452, -9.103, 17.269], [-4.733, -8.003, 17.216], [-9.864, -7.008, 17.147], [-7.797, -11.962, 17.269], [-5.055, -10.888, 17.266], [-10.212, -9.849, 17.175], [-5.414, -13.686, 17.269], [-2.71, -12.765, 17.063], [-5.938, -16.572, 17.26], [-3.252, -15.633, 17.189], [-8.354, -14.724, 17.173], [-3.487, -18.573, 17.227], [-0.846, -17.535, 17.135], [-9.122, -8.613, 19.527], [-6.395, -7.664, 19.527], [-3.667, -6.714, 19.527], [-9.489, -11.461, 19.527], [-6.761, -10.512, 19.527], [-4.033, -9.562, 19.527], [-7.127, -13.36, 19.527], [-4.4, -12.41, 19.527], [-7.494, -16.208, 19.527], [-4.766, -15.258, 19.527], [-2.038, -14.309, 19.527], [-5.132, -18.106, 19.527], [-2.405, -17.157, 19.527], [-5.73, -9.246, 21.88], [-10.819, -8.296, 21.88], [-8.091, -7.347, 21.88], [-6.096, -12.094, 21.88], [-3.368, -11.144, 21.88], [-8.457, -10.195, 21.88], [-3.735, -13.993, 21.88], [-8.824, -13.043, 21.88], [-4.101, -16.841, 21.88], [-1.373, -15.891, 21.88], [-6.462, -14.942, 21.88], [-1.74, -18.739, 21.88], [-6.829, -17.79, 21.88]]}, "run_times": ["search of a film's placings with PET-MAD (100 atoms): 57 s on 16 vCPUs (AMD EPYC).", "r²SCAN+rVV10 relaxation of a slab, 5 runs (48 to 100 atoms): 46 to 449 s each on 16 vCPUs (AMD EPYC, Intel Xeon)."]}